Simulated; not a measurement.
{"formula": "V12Sn3Bi", "space_group": "Pmmm", "property": "relaxed structure and formation energy", "method": {"name": "r²SCAN", "program": "dft", "known_error": "On magnetic metals in our tests, it missed measured formation enthalpies by 0.08 eV per atom and volumes by 2% on average. Its competing phases and elements may have used any of our builds. Put on one zero, their energies agreed within 0.13 meV per atom in nine of ten, but about one magnetic run in fifty ended in another state."}, "notes": ["A learned potential took the relaxation's first steps, and DFT finished it. No distortion of lower symmetry was looked for, except any that an order of spins or orbitals brings, so the crystal may be unstable against one.", "The values with spin–orbit coupling rest on a further run, with no atom moved and the spins started along c. All the others leave it out.", "The hull is built from a list of measured and predicted phases of these elements, in the same method. Most of those were relaxed by a learned potential and then loosely by DFT, which in a few left the potential's cell as it was.", "In our tests the cohesive energies of 22 transition metals missed by 0.4 eV per atom on average, and a compound carries its elements' errors in proportion.", "Without spin–orbit coupling, which lowers free atoms of Tl, Pb, Bi and Po, the cohesive energy is too high.", "The states at the Fermi level are averaged over about 0.1 eV.", "A label such as V1 counts that element's sites, in the structure's order.", "The formation energy is relative to bcc V, grey Sn and rhombohedral Bi.", "Our list of phases has no other structure of this formula, so none was compared.", "r²SCAN puts grey tin, the reference for Sn, about 0.1 eV per atom too far below white tin, the metal (against the real difference in Mehl et al., arXiv:2010.07168). So a metal's formation energy can be about 0.1 eV too high for each Sn atom, as our fit to measured intermetallics also finds, with a wide scatter. That changes its energy above the hull only where elemental Sn is a competing phase."], "caution": "Some of these results are doubtful; see the notes after them.", "values": {"formation_energy_eV_per_atom": -0.064, "energy_above_hull_meV_per_atom": 55, "cohesive_energy_eV_per_atom": 4.32, "band_gap_eV": 0.0, "states_at_fermi_level_per_eV_per_atom": 0.83, "unenhanced_sommerfeld_coefficient_mJ_per_K2_per_mol_of_atoms": 1.95, "density_g_per_cm3": 7.93, "volume_Å3_per_atom": 15.4, "magnetic_order": "antiferromagnetic", "kind_of_order_is_decided_in_this_method": true, "net_moment_μB_per_formula_unit": 0.0, "formation_energy_with_spin_orbit_eV_per_atom": -0.055, "band_gap_with_spin_orbit_eV": 0.0, "states_at_fermi_level_with_spin_orbit_per_eV_per_atom": 0.83, "dimensions_of_bonding": 3, "is_polar": false, "nearest_neighbours_Å": {"V–V": 2.39, "V–Sn": 2.76, "V–Bi": 2.8}, "neighbours": {"V1 and V3": "10 V (2 at 2.42 to 2.56 and 8 at 2.98 to 3.07 Å) and 4 Sn at 2.78 to 2.79 Å", "V2 and V4": "10 V (2 at 2.42 to 2.57 and 8 at 3.06 to 3.07 Å), 2 Sn at 2.76 Å and 2 Bi at 2.80 to 2.81 Å", "V5": "10 V (2 at 2.39 to 2.60 and 8 at 2.98 to 3.07 Å), 3 Sn (1 at 2.76 and 2 at 2.77 Å) and 1 Bi at 2.82 Å", "Sn1 and Sn2": "12 V at 2.76 to 2.79 Å [icosahedron]", "Bi": "12 V (4 at 2.80, 4 at 2.81 and 4 at 2.82 Å) [icosahedron]"}, "lowest_mixture_of_other_formulas": [{"formula": "V3Sn", "space_group": "Pm-3n", "share_of_atoms": 0.75, "formation_energy_eV_per_atom": -0.147, "structure_is_from": "the Materials Project"}, {"formula": "V2Bi", "space_group": "I4/mmm", "share_of_atoms": 0.188, "formation_energy_eV_per_atom": -0.045, "structure_is_from": "our own calculations"}, {"formula": "V", "share_of_atoms": 0.062}], "energy_above_that_mixture_meV_per_atom": 55}, "structure": {"cell": {"a": 4.988, "b": 4.991, "c": 9.896}, "sites": [["V", "2m", 0, 0.2561, 0], ["V", "2n", 0, 0.2438, 0.5], ["V", "2s", 0.5, 0, 0.1254], ["V", "2s", 0.5, 0, 0.3701], ["V", "4x", 0.2396, 0.5, 0.2465], ["Sn", "1f", 0.5, 0.5, 0], ["Sn", "2q", 0, 0, 0.2496], ["Bi", "1h", 0.5, 0.5, 0.5]], "relaxed_in": "r²SCAN", "before_relaxation": {"source": "a guess, made by putting other elements into a structure that a learned potential had relaxed, and scaling its cell", "space_group": "Pmmm", "cell": {"a": 4.929, "b": 4.937, "c": 9.873}, "sites": [["V", "2m", 0, 0.249, 0], ["V", "2n", 0, 0.2525, 0.5], ["V", "2s", 0.5, 0, 0.1243], ["V", "2s", 0.5, 0, 0.3763], ["V", "4x", 0.2513, 0.5, 0.2511], ["Sn", "1f", 0.5, 0.5, 0], ["Sn", "2q", 0, 0, 0.2505], ["Bi", "1h", 0.5, 0.5, 0.5]]}}, "notes_on_the_results": {"notes": ["DFT often gives a metal weak moments that the real one lacks, so this one's may not be real.", "In its magnetic order, a distortion strains the crystal by up to 0.8% and shifts atoms by up to 0.09 Å, which is averaged out in the structure that is given."]}, "run_times": {"relaxation_and_ground_state": ["The learned potential PET-OMat, first guess at the structure, which DFT may not use (16 atoms): 8 s on 4 vCPUs (AMD EPYC).", "r²SCAN single point, 3 runs (16 atoms): from 22 s (180 k-points, light settings) to 1.8 min (48 k-points, spin-polarised) on 4 vCPUs (Intel Xeon), summing to 3.0 min.", "r²SCAN single point, 16 runs (16 atoms): from 9 s (180 k-points, spin-polarised, light settings) to 74 s (360 k-points, spin-polarised) on 16 vCPUs, summing to 6.7 min.", "r²SCAN relaxation, 3 runs (16 atoms, 180 k-points): from 9 s (5 steps) to 95 s (spin-polarised, 12 steps) on 16 vCPUs, summing to 2.2 min.", "r²SCAN single point with band energies (16 atoms, 360 k-points, bands at 276 k-points, spin-polarised): 68 s on 16 vCPUs (AMD EPYC).", "r²SCAN single point with density of states (16 atoms, 72 k-points, 576-point k-mesh for the density of states, spin-polarised): 31 s on 16 vCPUs (AMD EPYC).", "r²SCAN+SOC single point with density of states (16 atoms, 72 k-points, 576-point k-mesh for the density of states): 4.9 min on 16 vCPUs (Intel Xeon).", "Together these used 4.3 vCPU-hours."]}}